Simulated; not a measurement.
{"formula": "Sr2IrNbO6", "space_group": "C2/m", "property": "elastic stiffness", "method": {"name": "r²SCAN, from the stresses under small strains with the atoms relaxed, at 0 K", "program": "dft", "known_error": "In our tests of r²SCAN on semiconductors and insulators without moments, the bulk modulus was typically 6% from the measured one (167 crystals), and the shear modulus 4%, mostly too high (57)."}, "notes": ["The values leave out spin–orbit coupling.", "The remaining notes are on the crystal's structure and ground state.", "In our tests on compounds of Rh, Ir, Pd, Pt or Au with oxygen or a halogen, the gap in r²SCAN was typically 30 to 50% narrower than HSE06's, which may itself be too wide.", "With spin–orbit coupling a gap in r²SCAN is usually too narrow, so it needn't be nearer the real one than the gap without."], "caution": "Some of these results are doubtful; see the notes after them.", "values": {"bulk_modulus_GPa": null, "shear_modulus_GPa": null, "young_modulus_GPa": null, "poisson_ratio": null, "elastically_stable": null, "elastic_constants_GPa": null, "density_g_per_cm3": 7.32}, "structure": {"cell": {"a": 9.752, "b": 5.603, "c": 5.676, "beta": 125.58}, "sites": [["Sr", "4i", 0.2512, 0, 0.7482], ["Ir", "2a", 0, 0, 0], ["Nb", "2d", 0, 0.5, 0.5], ["O", "4i", 0.2538, 0, 0.1992], ["O", "8j", 0.0286, 0.2524, 0.2833]], "relaxed_in": "r²SCAN", "starting_structure": "a calculated one, made by putting other elements into a structure from the Materials Project or the Crystallography Open Database and relaxing it with the learned potential PET-OMat"}, "ground_state": {"method": "r²SCAN", "program": "dft", "energy_above_hull_meV_per_atom": 4, "magnetic_order": "none"}, "notes_on_the_results": {"notes": ["A strain of about 1% moves atoms by up to 0.25 Å, too far for the stresses to be taken as linear in it, so there are no reliable elastic constants. The crystal is very soft along that motion, or unstable. Atoms of the site O2, counting that element's sites in the structure's order, move furthest, one of them roughly along [110], under the strain ε₅ = +1.5%, ε₆ = −1.5% (x along a and y in the plane of a and b).", "A linear fit to the stresses all the same gives, in GPa, C₁₁ = 304, C₁₂ = 120, C₁₃ = 154, C₂₂ = 271, C₂₃ = 159, C₃₃ = 278, C₄₄ = 39.5, C₅₅ = 73.5, C₆₆ = 29.7, C₁₅ = 18.0, C₂₅ = −28.2, C₃₅ = −4.0, C₄₆ = −35.7 (atoms relaxed under strains of about 1%, x along a and y in the plane of a and b). By those the crystal would be mechanically unstable. These numbers may be far off, and don't count as results."]}, "run_times": {"this_property": ["r²SCAN relaxation in a fixed cell for the elastic constants, 8 runs (10 atoms, 5×5×5 k-mesh): from 6 s (3 steps) to 19 s (6 steps) on 16 vCPUs (AMD EPYC), summing to 1.7 min."]}}